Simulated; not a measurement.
{"formula": "Li3Ca2TaO6", "space_group": "C2/m", "property": "spin–orbit splittings at the band edges", "method": {"name": "r²SCAN with spin–orbit coupling", "program": "dft", "known_error": "In our tests on 11 semiconductors with no atom heavier than tellurium, r²SCAN's split-off energies were typically 5% under the measured ones (in Carrier and Wei, arXiv:cond-mat/0403409), while its gaps are usually too narrow, and its spin splittings have had only one test against measurement (Sakano et al., arXiv:1205.3005)."}, "notes": ["The bands, and so the gap, were made self-consistent with spin–orbit coupling, with no atom moved.", "The crystal has an inversion, which with time reversal keeps every level twofold, so no band's spins are split.", "Coordinates of k are in the reciprocal axes of the conventional cell.", "The remaining notes are on the crystal's structure and ground state.", "In a wide-gap oxide of Ti, V, Nb, Ta, Mo or W, the gap in r²SCAN is typically 0 to 15% below the measured edge of absorption, by our tests."], "values": {"r²SCAN_gap_without_the_coupling_eV": 4.97, "r²SCAN_gap_with_the_coupling_eV": 4.92, "valence_top_at": "near k = (0.25, 0, −0.06)", "conduction_bottom_at": "zone-boundary point k = (0.5, 0.5, −0.5)", "valence_spin_splitting_meV": 0, "valence_spin_splitting_coefficient_α_eV_Å": 0, "conduction_spin_splitting_meV": 0, "conduction_spin_splitting_coefficient_α_eV_Å": 0}, "structure": {"cell": {"a": 5.557, "b": 10.012, "c": 5.202, "beta": 108.53}, "sites": [["Li", "2a", 0, 0, 0], ["Li", "4g", 0, 0.371, 0], ["Ca", "4h", 0, 0.17, 0.5], ["Ta", "2d", 0, 0.5, 0.5], ["O", "4i", 0.2717, 0, 0.7317], ["O", "8j", 0.2131, 0.3576, 0.7344]], "relaxed_in": "r²SCAN", "starting_structure": "a calculated one from the Alexandria database"}, "ground_state": {"method": "r²SCAN", "program": "dft", "energy_above_hull_meV_per_atom": 40, "magnetic_order": "none"}, "notes_on_the_results": {"notes": ["Without the coupling, neither edge is a threefold level that lies clear of the other bands, so no split-off energy is given."]}, "run_times": {"this_property": ["r²SCAN+SOC single point with band energies (12 atoms, 80 k-points, with a search for the band edges over many further k-points): 8 s on 16 vCPUs (Intel Xeon)."]}}